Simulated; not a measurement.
{"formula": "CsIF8", "space_group": "P4/nmm", "property": "band gap", "method": {"name": "HSE06, without phonons or spin–orbit coupling, but for the values that name the coupling", "program": "dft"}, "notes": ["HSE06's band edges were sought on its k-mesh, at points where the ground state's bands lie at or near their edges, and where its own levels pointed to a narrower gap. So a place that symmetry doesn't fix is usually taken from those bands, and is only rough.", "The change that spin–orbit coupling makes to the gap is from HSE06 made self-consistent with it.", "Coordinates of k are in the reciprocal axes of the conventional cell."], "values": {"band_gap_eV": 4.07, "gap_type": "indirect, but nearly direct", "valence_top_at": "near k = (0, 0, 0.25)", "conduction_bottom_at": "Γ", "least_direct_gap_eV": 4.09, "least_direct_gap_at": "Γ", "band_gap_with_spin_orbit_eV": 4.08, "least_direct_gap_with_spin_orbit_eV": 4.1}, "structure": {"origin_choice": 2, "cell": {"a": 7.861, "c": 5.154}, "sites": [["Cs", "2a", 0.75, 0.25, 0], ["I", "2c", 0.25, 0.25, 0.3854], ["F", "8i", 0.25, 0.0443, 0.583], ["F", "8j", 0.105, 0.105, 0.1817]], "relaxed_in": "r²SCAN", "starting_structure": "a guess, made by putting other elements into another crystal's structure, and relaxing or resizing it with learned potentials"}, "ground_state": {"method": "r²SCAN", "program": "dft", "energy_above_hull_meV_per_atom": 0, "band_gap_eV": 2.57, "band_gap_with_spin_orbit_eV": 2.58, "magnetic_order": "none"}, "notes_on_the_results": {"on_the_method": {"known_error": "In our tests on ten ionic halides to which it gave 4 to 6 eV, HSE06 was 1.1 to 2.6 eV narrower than the measured band gap."}}, "run_times": {"this_property": ["HSE06 single point with band energies, 2 runs (20 atoms): 23 s (16 k-points, bands at 1 k-point) and 47 s (45 k-points, bands at 6 k-points) on 16 vCPUs (Intel Xeon).", "HSE06+SOC single point with band energies (20 atoms, 16 k-points, bands at 1 k-point): 88 s on 32 vCPUs (Intel Xeon).", "Together these used 66 vCPU-minutes."]}}